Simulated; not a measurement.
{"formula": "Ca2Ni2Ge2N", "space_group": "C2/m", "property": "relaxed structure and formation energy", "method": {"name": "r²SCAN", "program": "dft", "known_error": "On alloys and other crystals with few anions or none in our tests, it missed measured formation enthalpies by 0.05 eV per atom and volumes by 1.5% on average. Its competing phases and elements may have used any of our builds. Put on one zero, their energies agreed within 0.13 meV per atom in nine of ten, but about one magnetic run in fifty ended in another state."}, "notes": ["The hull is built from a list of measured and predicted phases of these elements, in the same method. Most of those were relaxed by a learned potential and then loosely by DFT, which in a few left the potential's cell as it was.", "In our tests the cohesive energies of 22 transition metals missed by 0.4 eV per atom on average, and a compound carries its elements' errors in proportion.", "The states at the Fermi level are averaged over about 0.1 eV.", "Our list of phases has no other structure of this formula, so none was compared."], "structure": {"cell": {"a": 11.234, "b": 3.896, "c": 6.963, "beta": 131.14}, "sites": [["Ca", "4i", 0.4394, 0, 0.7175], ["Ni", "4i", 0.1939, 0, 0.0982], ["Ge", "4i", 0.1559, 0, 0.7136], ["N", "2a", 0, 0, 0]], "relaxed_in": "r²SCAN", "before_relaxation": {"source": "a guess, made by putting other elements into a structure that a learned potential had relaxed, and scaling its cell", "space_group": "C2/m", "cell": {"a": 10.818, "b": 4.009, "c": 7.013, "beta": 128.86}, "sites": [["Ca", "4i", 0.4404, 0, 0.7101], ["Ni", "4i", 0.189, 0, 0.0821], ["Ge", "4i", 0.1645, 0, 0.7184], ["N", "2a", 0, 0, 0]]}}, "values": {"formation_energy_eV_per_atom": -0.612, "energy_above_hull_meV_per_atom": 78, "cohesive_energy_eV_per_atom": 4.33, "band_gap_eV": 0.0, "states_at_fermi_level_per_eV_per_atom": 0.55, "unenhanced_sommerfeld_coefficient_mJ_per_K2_per_mol_of_atoms": 1.3, "density_g_per_cm3": 5.16, "volume_Å3_per_atom": 16.39, "magnetic_order": "none", "dimensions_of_bonding": 3, "is_polar": false, "nearest_neighbours_Å": {"Ni–N": 1.8, "Ni–Ge": 2.33, "Ca–N": 2.52}, "neighbours": {"Ca": "2 N at 2.52 Å (101° apart), 5 Ni (2 at 3.00, 2 at 3.20 and 1 at 3.25 Å), 5 Ge (2 at 3.12, 2 at 3.13 and 1 at 3.17 Å) and 1 Ca at 3.21 Å [1 more Ge at 3.56 Å]", "Ni": "1 N at 1.80 Å, 3 Ge (2 at 2.33 and 1 at 2.42 Å), 5 Ca (2 at 3.00, 2 at 3.20 and 1 at 3.25 Å) and 2 Ni at 3.09 Å", "Ge": "3 Ni (2 at 2.33 and 1 at 2.42 Å), 1 Ge at 2.72 Å and 5 Ca (2 at 3.12, 2 at 3.13 and 1 at 3.17 Å) [1 more Ca at 3.56 Å]", "N": "2 Ni at 1.80 Å (180° apart) and 4 Ca at 2.52 Å [NNi₂Ca₄ octahedron, angles 79 to 101°]"}, "lowest_mixture_of_other_formulas": [{"formula": "CaNi2Ge2", "space_group": "I4/mmm", "share_of_atoms": 0.606, "formation_energy_eV_per_atom": -0.557, "structure_is_from": "the Materials Project"}, {"formula": "Ca3GeN3", "space_group": "R-3", "share_of_atoms": 0.212, "formation_energy_eV_per_atom": -0.987, "structure_is_from": "OQMD"}, {"formula": "CaNiN", "space_group": "P4_2/mmc", "share_of_atoms": 0.13, "formation_energy_eV_per_atom": -0.76, "structure_is_from": "the Materials Project"}, {"formula": "Ca7Ge3N2", "space_group": "Cmmm", "share_of_atoms": 0.052, "formation_energy_eV_per_atom": -0.856, "structure_is_from": "Alexandria"}], "energy_above_that_mixture_meV_per_atom": 78}, "notes_on_the_results": {"notes": ["DFT reaches this structure both by itself and after a learned potential has taken the relaxation's first steps. No distortion of lower symmetry was looked for, except any that an order of spins or orbitals brings, so the crystal may be unstable against one.", "The formation energy is relative to fcc Ca, ferromagnetic fcc Ni, diamond Ge and N₂ molecules.", "No lower state came from starting with parallel or opposed spins."]}, "run_times": {"relaxation_and_ground_state": ["The learned potential PET-OMat, first guess at the structure, which DFT may not use (7 atoms): 11 s on 4 vCPUs (AMD EPYC).", "r²SCAN single point, 9 runs (7 atoms): from 12 s (80 k-points, spin-polarised) to 30 s (756 k-points) on 4 vCPUs (AMD EPYC), summing to 2.8 min.", "r²SCAN single point, 4 runs (14 atoms, spin-polarised, light settings): from 10 s (144 k-points) to 13 s (180 k-points) on 16 vCPUs (AMD EPYC), summing to 47 s.", "r²SCAN relaxation, 3 runs (7 atoms): from 10 s (144 k-points, spin-polarised, 5 steps) to 13 s (360 k-points, 6 steps) on 16 vCPUs (AMD EPYC), summing to 34 s.", "r²SCAN single point with band energies (7 atoms, 400 k-points, bands at 514 k-points): 12 s on 16 vCPUs (AMD EPYC).", "Together these used 37 vCPU-minutes."]}}